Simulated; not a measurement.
{"title": "Selective deposition: a molecule's loss from a full layer of BuPO₃H₂ [butylphosphonic acid] on amorphous SiO₂ with 4.1 OH per nm², by H₂ [hydrogen]", "notation": "A star marks what is bound to the surface. Where an atom or a bond is called the face's, it may be the layer's.", "scope": "Only a few sorts of loss were searched, and “the by-product” is whatever leaves the layer. No other isomer of what leaves was searched.", "series": [{"series": "Selective deposition: a molecule's loss from a layer of BuPO₃H₂ [butylphosphonic acid] on each surface, by H₂ [hydrogen]", "what_changes": "the surface"}, {"series": "Selective deposition: a molecule's loss from a layer of each inhibitor on amorphous SiO₂ with 4.1 OH per nm², by H₂ [hydrogen]", "what_changes": "the inhibitor"}, {"series": "Selective deposition: a molecule's loss from a layer of BuPO₃H₂ [butylphosphonic acid] on amorphous SiO₂ with 4.1 OH per nm², by each co-reactant", "what_changes": "the co-reactant"}], "method": {"slab": "The slab was cut from a glass that the learned potential PET-MAD-S 1.6 quenched from the melt, and that r²SCAN+rVV10 relaxed to zero stress. Its lower part is held, and the cut bonds there are capped with H or OH. That potential chose which silanols to condense, and annealed the top, and r²SCAN+rVV10 then chose among several forms. It carries a layer of PC₄H₁₀O₃ from BuPO₃H₂, held by O–Si bonds, in place of some of the face's OH (BuPO₃H₂ + OH* → PC₄H₁₀O₃* + H₂O), with 5 in the cell, or 3.4 per nm². Learned potentials proposed that packing, and it's full by our own criterion. For each sort of loss up to three molecules were tried, from the half that the potential finds better held (or the nearest pairs, for a disulfide), and the easiest is given. A weaker one may go sooner, and the last ones later. For this record DFT relaxed all but the 34 held atoms of the slab's 181 (Si₂₉P₅C₂₀H₅₇O₇₀), in a periodic cell of 12.05 by 12.04 Å at 91° (1.45 nm²) that is 32.5 Å high.", "dft": "Plane-wave PAW DFT, with a cutoff of 540 eV (around which the plane waves fade out), the Γ point alone, Gaussian smearing of 0.01 eV and a dipole correction. Each gas is one molecule in a box, at the same cutoff. Structures were converged on r²SCAN+rVV10's own forces, to 0.03 eV/Å unless a doubt says otherwise, by our optimiser, in which a learned potential only chooses the next point. Each energy is then a single point with a search for lower electronic states, magnetic ones included. The values in HSE06-D3(BJ), optB88-vdW, rev-vdW-DF2 and ωB97M-V are such single points on r²SCAN+rVV10's structures, and not those methods' own minima or saddles.", "search_for_poses": "The bound state is the lowest unreacted one that the searches for reactions met, so only places near the reacting sites were tried.", "search_for_reactions": "The sorts of reaction were chosen by rule, from the molecule's groups and the face's sites. Each was searched with the potential PET-MAD (PET-MAD-S 1.6, learned from r²SCAN without spin), with D3(BJ) added, from many docked starts at a few sites of each kind, by climbing from half-made bonds and by driving them. DFT followed the likeliest paths of the likeliest sorts, going by their tops and by how firmly their products are held. A product is its own path's, and a lower one may lie at another site. A saddle has a negative curvature in DFT, and was followed down on both sides. No barrier was searched for between the gas, the bound state and a path's own start. A lower path, or another reaction altogether, may exist.", "warnings": "The optimiser's points go through the program's interface for dynamics, which can warn of a trajectory's energy whenever the search jumps to an unrelated structure. A real change of electronic state at a given structure shows against its single point, and is then listed as a doubt.", "states": "All of these are r²SCAN+rVV10's, unless a key names another method. An atom's number is its place in the cell, and a bonded neighbour is any atom within about 1.3 times the sum of the covalent radii, which at a saddle can be a mere contact. Energies count from the surface before the step, with any arriving gas far away. An imaginary wavenumber is from DFT's curvature along a direction that the optimiser's model gave, so its size is a lower limit. A slab's gap and edges are those of the whole thin slab at its k-points, surface states and underside included, so they aren't the material's own. Where a molecule has no bound empty level, its LUMO is a state of its box. The dipole is the whole cell's, and is positive where its positive end is on top. Lists of vibrations hold the other atoms still, and so can give a smaller imaginary one. Positions are those of the molecule and the atoms that hold it, with the vacuum along +z."}, "known_errors": ["This method's transition states missed our check against measurements: r²SCAN+rVV10 put 18 of 19, mostly of small molecules on silicon and metals, lower against the gas than experiments do, and was off by 0.38 eV on average (76% of their mean size, or 3.7 decades in a rate at 250 °C), and rev-vdW-DF2 by 0.30 eV (59%). A second check judged r²SCAN+rVV10's mean errors by pass marks that we fixed beforehand. Its measurements are mostly of small molecules, and its desorptions mostly of weakly bound ones, near 200 K. The 55 free-energy barriers to desorption from metals were 22% off, mostly too high, which passes, but is no better than guessing one value for all (rev-vdW-DF2 was 30% off, mostly too low, and misses). Without Au and Ag r²SCAN+rVV10's error is 32%, which would miss. The 31 on bare oxides and graphite were 18% off, which passes (rev-vdW-DF2 was 29% off, and misses). The 20 prefactors of desorption were 1.5 decades off, mostly too high, which only just passes, but is no better than guessing one value for all. The 16 free-energy barriers to a first reaction on metals were 26% off, mostly too low, which misses (rev-vdW-DF2 was 26% off, mostly too low, and misses). The 14 free-energy barriers to a layer's decomposition on metals were 51% off, mostly too high, which misses, and is no better than guessing one value for all (rev-vdW-DF2 was 50% off, and misses). The worst was four times too high, in a perfect layer that left its fragments no free site, and 3 more layers gave no value. The 10 chances that a precursor reacts at a collision were 4.2 decades off, too high in 8, which misses, and is no better than guessing one value for all (rev-vdW-DF2 was 4.0 decades off, too high in 8, and misses). About half of those references are our estimates from the dose that saturates a face, whereas the calculation is for its best site. The 12 chances that H₂ or CH₄ reacts at a collision with a metal were 1.6 decades off, too high in 12, which passes (rev-vdW-DF2 was 1.0 decades off, too high in 10, and passes). The 43 full layers' densities were 27% off, which misses. On metals the outcome was right for 42 of 43 molecules that react on heating, and 18 of 27 that leave whole, which misses. Another 5 of its slowest cases hadn't ended. No rate was checked for a precursor of Mo, Ru or Hf, on a native oxide, or for any precursor on a layer.", "Outside the rates, energies are electronic ones, extrapolated to no smearing, with no zero-point, thermal or entropy terms and no spin–orbit coupling. They hold for this slab and coverage, and the slab's size wasn't varied for this case.", "The layer is one small, perfect patch, and its neighbours' rearranging adds noise to every energy. A molecule beside a gap, a step or an earlier loss may go much sooner. One that has made further bonds to the face or to its neighbours, which this layer leaves out, may go much later.", "These are calculated steps on ideal slabs, and no forecast of whether or where a film grows, even where the methods agree. A rule that we built on such steps called 22 of 50 published cases of selective deposition rightly (44%), where always saying “no selectivity” gets 25.", "The SiO₂ slab isn't in its lowest form. The values here count from the slab as it was prepared, unless they say otherwise."], "doubts": ["This is one patch of 1.5 nm² of one glass, whose sites differ from each other and from other patches'. It has strained small rings, and hollows about 5 Å deep.", "Some of these results are doubtful; see the notes after them."], "binding": {"value": {"quantity": "adsorption energy, which is negative where it binds. With its sign turned it's the barrier to desorption, if none lies in the way of adsorption"}, "held_by": "no bond or hydrogen bond, going by distances", "shortest_distances_Å": {"its H to the face's H": 2.1}, "states": {"the surface alone": {"bonded_neighbours_Å": {"H127": "O117 0.97"}, "bader_charges_e": {"H127": 0.63}, "gap_eV": {"r²SCAN+rVV10": 5.51, "HSE06-D3(BJ)": 6.53}, "band_edges_from_the_vacuum_eV": {"r²SCAN+rVV10": {"highest_filled": -7.11, "lowest_empty": -1.6}, "HSE06-D3(BJ)": {"highest_filled": -7.87, "lowest_empty": -1.34}}, "dipole_e_Å": -0.23}, "the free molecule": {"bonded_neighbours_Å": {"H182": "H183 0.74", "H183": "H182 0.74"}, "bader_charges_e": {"H182": 0.0, "H183": 0.0}, "homo_lumo_gap_eV": {"r²SCAN+rVV10": 10.91, "HSE06-D3(BJ)": 11.49}}, "the bound molecule": {"bonded_neighbours_Å": {"H127": "O117 0.97", "H182": "H183 0.75", "H183": "H182 0.75"}, "bader_charges_e": {"H127": 0.63, "H182": -0.01, "H183": 0.02, "sum over the atoms from the gas": 0.01}, "gap_eV": {"r²SCAN+rVV10": 5.56, "HSE06-D3(BJ)": 6.56}, "dipole_e_Å": -0.25}}, "vibrations": {"method": "r²SCAN+rVV10, harmonic, with imaginary wavenumbers written as negative", "moving_atoms": "H2", "zero_point_energy_less_the_reactants_eV": 0.07, "wavenumbers_per_cm": [4352, 459, 269, 201, 176, 97]}, "positions_Å": "O117 17.16 5.69 14.18; H127 16.67 4.90 13.95; H182 15.73 2.91 14.01; H183 16.00 3.05 14.69"}, "reactions": [{"sort": "the group's replacement by the co-reactant", "equation": "C₄H₁₀O₃P* + H₂ → BuPO₃H₂ + H*", "reacting_bonds": {"where_the_path's_search_began": "at a Si atom bonded to four O, for the first molecule that was tried", "bonds_to_form": ["H183–O116", "H182–Si72"], "bonds_to_break": ["H182–H183", "O115–Si72"]}, "outcome": "Two saddles were found on the path.", "values": [{"quantity": "barrier, from the bound molecule to the highest saddle"}, {"quantity": "energy of the highest saddle, from the reactants apart", "eV": {"HSE06-D3(BJ)": 1.32, "rev-vdW-DF2": 1.39, "ωB97M-V": 1.53}}, {"quantity": "reaction energy with all the products on the surface, from the reactants apart"}, {"quantity": "reaction energy with the by-product in the gas, from the reactants apart"}, {"quantity": "desorption energy of the by-product, which includes the surface's relaxation afterwards, with no barrier searched for"}], "states": [{"state": "the path's start", "is": "a minimum", "energy_eV": 0.09, "lengths_Å": {"H183–O116": 2.52, "H182–Si72": 6.71, "H182–H183": 0.75, "O115–Si72": 1.6}}, {"state": "saddle 1", "is": "a saddle", "lengths_Å": {"H183–O116": 1.29, "H182–Si72": 1.77, "H182–H183": 0.93, "O115–Si72": 1.69}, "angles_deg": {"H182–H183–O116": 168, "H183–H182–Si72": 119, "O115–Si72–H182": 85}, "imaginary_wavenumber_per_cm": 676, "bonded_neighbours_Å": {"Si72": "O90 1.63, O60 1.66, O115 1.69, O70 1.73, H182 1.77", "O115": "P114 1.57, Si72 1.69", "O116": "P114 1.51", "H182": "H183 0.93, Si72 1.77", "H183": "H182 0.93"}, "bader_charges_e": {"Si72": 3.29, "O115": -1.63, "O116": -1.45, "H182": -0.51, "H183": 0.43}, "gap_eV": {"r²SCAN+rVV10": 5.31, "HSE06-D3(BJ)": 6.22}, "dipole_e_Å": -0.16}, {"state": "intermediate 1", "is": "a minimum", "energy_eV": 0.81, "lengths_Å": {"H183–O116": 0.99, "H182–Si72": 1.48, "H182–H183": 2.26, "O115–Si72": 1.86}}, {"state": "saddle 2", "is": "a saddle", "energy_eV": 0.9, "lengths_Å": {"H183–O116": 0.98, "H182–Si72": 1.45, "H182–H183": 2.43, "O115–Si72": 2.29}, "angles_deg": {"H182–H183–O116": 82, "H183–H182–Si72": 133, "O115–Si72–H182": 71}, "imaginary_wavenumber_per_cm": 96, "bonded_neighbours_Å": {"Si72": "H182 1.45, O60 1.63, O90 1.63, O70 1.76", "O115": "P114 1.49", "O116": "H183 0.98, P114 1.59", "H182": "Si72 1.45", "H183": "O116 0.98"}, "bader_charges_e": {"Si72": 3.21, "O115": -1.55, "O116": -1.45, "H182": -0.69, "H183": 0.65}, "gap_eV": {"r²SCAN+rVV10": 5.32, "HSE06-D3(BJ)": 6.35}, "dipole_e_Å": -0.08}, {"state": "the path's end", "is": "a minimum", "lengths_Å": {"H183–O116": 0.98, "H182–Si72": 1.46, "H182–H183": 2.68, "O115–Si72": 3.66}, "bonded_neighbours_Å": {"Si72": "H182 1.46, O60 1.62, O90 1.62, O70 1.69", "O115": "P114 1.47", "O116": "H183 0.98, P114 1.60", "H182": "Si72 1.46", "H183": "O116 0.98"}, "bader_charges_e": {"Si72": 3.2, "O115": -1.54, "O116": -1.44, "H182": -0.67, "H183": 0.63}, "gap_eV": {"r²SCAN+rVV10": 4.64, "HSE06-D3(BJ)": 5.76}, "dipole_e_Å": -0.24}, {"state": "the surface after the step", "is": "a minimum", "lengths_Å": {"H182–Si72": 1.46}, "bonded_neighbours_Å": {"Si72": "H182 1.46, O90 1.62, O60 1.62, O70 1.68", "H182": "Si72 1.46"}, "bader_charges_e": {"Si72": 3.21, "H182": -0.68}, "gap_eV": {"r²SCAN+rVV10": 5.02, "HSE06-D3(BJ)": 6.03}, "band_edges_from_the_vacuum_eV": {"r²SCAN+rVV10": {"highest_filled": -6.82}, "HSE06-D3(BJ)": {"highest_filled": -7.61, "lowest_empty": -1.58}}, "dipole_e_Å": -0.44}, {"state": "the leaving gas", "is": "a molecule of PC₄H₁₁O₃", "lengths_Å": {"H183–O116": 0.96}, "bonded_neighbours_Å": {"O115": "P114 1.47", "O116": "H183 0.96, P114 1.60", "H183": "O116 0.96"}, "bader_charges_e": {"O115": -1.54, "O116": -1.4, "H183": 0.61}, "homo_lumo_gap_eV": {"r²SCAN+rVV10": 6.67, "HSE06-D3(BJ)": 7.21}}], "vibrations_at_its_top": {"method": "r²SCAN+rVV10, harmonic, with imaginary wavenumbers written as negative", "moving_atoms": "C4H12O4PSi", "zero_point_energy_less_the_reactants_eV": 0.14, "wavenumbers_per_cm": [3091, 3087, 3081, 3073, 3050, 3034, 3028, 3007, 3005, 2492, 2095, 1549, 1501, 1491, 1480, 1467, 1437, 1395, 1386, 1348, 1321, 1307, 1256, 1239, 1207, 1196, 1163, 1099, 1081, 1069, 1065, 1053, 999, 996, 980, 960, 901, 883, 800, 775, 750, 728, 701, 658, 607, 538, 476, 452, 419, 384, 351, 323, 296, 293, 280, 246, 231, 165, 142, 138, 115, 107, 88, 72, 38, -638]}, "positions_Å": {"saddle 1": "O60 8.08 5.85 12.97; O70 9.56 6.82 14.74; Si72 8.31 5.63 14.59; O90 9.08 4.20 14.64; C110 2.46 7.29 19.14; C111 3.66 7.29 18.20; C112 3.26 6.93 16.77; C113 4.41 6.97 15.75; P114 5.68 5.78 16.13; O115 6.64 5.69 14.89; O116 6.52 6.13 17.34; O117 4.90 4.45 16.26; H118 1.72 8.03 18.82; H119 1.98 6.31 19.15; H120 2.75 7.54 20.16; H121 4.42 6.60 18.58; H122 4.12 8.28 18.20; H123 2.82 5.93 16.76; H124 2.49 7.63 16.45; H125 4.04 6.74 14.75; H126 4.88 7.96 15.70; H127 5.16 3.82 17.03; H182 8.47 5.76 16.35; H183 7.71 5.94 16.86", "the surface after the step": "O60 8.03 5.90 13.01; O70 9.69 6.75 14.92; Si72 8.53 5.60 14.52; O90 9.29 4.17 14.56; H182 7.43 5.76 15.46"}}], "notes_on_the_results": {"doubts": ["The layer is crowded, in that its weakest molecule gains 0.4 eV less than a lone one in r²SCAN+rVV10. Any one molecule's loss can relieve that, so a fast loss may only thin the layer."]}, "run_times": ["r²SCAN+rVV10 relaxation, with the learned potential PET-MAD choosing the steps, 6 runs (164 to 183 atoms): 72 to 150 s each on 16 vCPUs (AMD EPYC).", "r²SCAN+rVV10 single point, with a search for lower electronic states, 11 runs (164 to 183 atoms): 95 to 164 s each on 16 vCPUs (AMD EPYC, Intel Xeon).", "r²SCAN+rVV10 relaxation of a molecule in the DFT code, with the learned potential PET-MAD choosing the steps, 2 runs (2 to 19 atoms): 13 to 56 s each on 8 vCPUs (AMD EPYC).", "r²SCAN+rVV10 single point of a molecule in the DFT code, with a search for lower electronic states, 2 runs (2 to 19 atoms): 18 to 48 s each on 8 vCPUs (AMD EPYC).", "search for the step's paths with the learned potential PET-MAD and D3(BJ) (183 atoms): 15,519 s on 32 vCPUs (AMD EPYC).", "r²SCAN+rVV10 search for saddles and their ends in the DFT code, with the learned potential PET-MAD choosing the steps (183 atoms): 2,162 s on 16 vCPUs (AMD EPYC).", "anneals by molecular dynamics, and relaxations with a learned potential, and not DFT (164 atoms): 66 s on one shared H100.", "rev-vdW-DF2 single point of a molecule in the DFT code, with a search for lower electronic states, 2 runs (2 to 19 atoms): 10 to 48 s each on 8 vCPUs (AMD EPYC).", "optB88-vdW single point of a molecule in the DFT code, with a search for lower electronic states, 2 runs (2 to 19 atoms): 10 to 79 s each on 8 vCPUs (AMD EPYC, Intel Xeon).", "HSE06-D3(BJ) single point of a molecule in the DFT code, with a search for lower electronic states (2 atoms): 9 s on 8 vCPUs (AMD EPYC).", "ωB97M-V single point of a molecule in the DFT code, with a search for lower electronic states (2 atoms): 25 s on 8 vCPUs (AMD EPYC).", "HSE06-D3(BJ) single point of a molecule in the DFT code, with a search for lower electronic states (19 atoms): 9 s on one H200.", "ωB97M-V single point of a molecule in the DFT code, with a search for lower electronic states (19 atoms): 13 s on one H200.", "rev-vdW-DF2 single point, with a search for lower electronic states (181 atoms): 72 s on 16 vCPUs (AMD EPYC).", "optB88-vdW single point, with a search for lower electronic states (181 atoms): 84 s on 16 vCPUs (AMD EPYC).", "HSE06-D3(BJ) single point, with a search for lower electronic states (181 atoms): 19 s on one H100.", "ωB97M-V single point, with a search for lower electronic states (181 atoms): 34 s on one H100.", "rev-vdW-DF2 single points on 5 structures in the DFT code, with a search for lower electronic states (183 atoms): 453 s on 16 vCPUs (Intel Xeon).", "optB88-vdW single points on 5 structures in the DFT code, with a search for lower electronic states (183 atoms): 449 s on 16 vCPUs (Intel Xeon).", "HSE06-D3(BJ) single points on 5 structures in the DFT code, with a search for lower electronic states (183 atoms): 76 s on one H200.", "ωB97M-V single points on 5 structures in the DFT code, with a search for lower electronic states (183 atoms): 141 s on one H200.", "r²SCAN+rVV10 force constants by finite differences in the DFT code, 12 runs (164 to 183 atoms): 175 to 1,401 s each on 16 vCPUs (AMD EPYC, Intel Xeon).", "r²SCAN+rVV10 force constants by finite differences in the DFT code, 2 runs (2 to 19 atoms): 25 to 956 s each on 8 vCPUs (AMD EPYC)."]}